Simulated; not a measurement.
{"formula": "CrV2Se6", "space_group": "C2/m", "property": "altermagnetism and spin splitting", "method": {"name": "r²SCAN+rVV10", "program": "dft", "known_error": "Its classing of a given order agreed with a second analysis for all 137 antiferromagnets in our tests, so it is as sure as the calculated order and structure."}, "notes": ["These values belong to the calculated collinear order, which may well not be the real one, and another order would have others.", "The remaining notes are on the crystal's structure and ground state.", "Without a U, r²SCAN+rVV10 can turn an insulating sulfide or selenide with moments into a metal, as r²SCAN did GaV₄S₈ in our tests, though most such metals had no gap in HSE06 either.", "r²SCAN+rVV10 can give a metal moments that are too large, or that the real one lacks, and can choose the wrong order."], "caution": "The crystal's structure or ground state is in some doubt; see the notes after the results.", "structure": {"cell": {"a": 15.933, "b": 3.394, "c": 7.423, "beta": 111}, "sites": [["Cr", "2a", 0, 0, 0], ["V", "4i", 0.33, 0, 0.6608], ["Se", "4i", 0.166, 0, 0.09], ["Se", "4i", 0.1655, 0, 0.5808], ["Se", "4i", 0.498, 0, 0.7548]], "relaxed_in": "r²SCAN+rVV10", "starting_structure": "a calculated one from the Alexandria database"}, "values": {"is_altermagnet": false, "largest_spin_moment_within_a_sphere_μB": 2.57}, "ground_state": {"method": "r²SCAN+rVV10", "program": "dft", "energy_above_hull_meV_per_atom": 35, "magnetic_order": "antiferromagnetic", "kind_of_order_is_decided_in_this_method": false}, "notes_on_the_results": {"notes": ["In the calculated order, spins are parallel out to 3.39 Å, and opposed in all of the Cr–V pairs at 3.42 Å. The real crystal's pattern can be another.", "It isn't an altermagnet, since a translation takes one spin's atoms to the other's, which makes the two spins' bands the same at every k-point. None of the orders that were searched is one.", "The remaining notes are on the crystal's structure and ground state.", "The magnetic order is undecided, since the lowest states are too close to rank with confidence.", "Against the structure on which the magnetic orders were first compared, the lowest one's relaxation strains the crystal by up to 2.9% and shifts atoms by up to 0.05 Å."]}}